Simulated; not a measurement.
{"formula": "RbCuGa2Br8", "space_group": "P-3", "property": "electric field gradients and quadrupole couplings", "method": {"name": "r²SCAN+rVV10", "program": "dft", "known_error": "In our tests on 74 crystals, 83 quadrupole couplings of various elements lay typically 10% from the measured ones, and within 25% four times in five, though small ones can be far off."}, "notes": ["The gradients are for atoms at rest. Vzz is the tensor's principal value of largest size. A coupling is the size of eQVzz/h, for the isotope's tabulated quadrupole moment Q (Stone, IAEA, INDC(NDS)-0833, 2021). A site's number counts its element's sites in the structure's order.", "The remaining notes are on the crystal's structure and ground state.", "r²SCAN binds monovalent Cu in halides too weakly against divalent Cu and the metal, by 0.3 to 0.5 eV for each Cu atom in our tests against measurement. So it makes the real CuCl, CuBr and CuI unstable, and halides with less Cu too stable.", "r²SCAN+rVV10 puts Cu's and Ag's filled d levels too high, so such a compound's gap is typically 1 to 2 eV too narrow, and can close."], "values": {"sites": {"Rb": {"Vzz_1e21_V_per_m2": 0.006, "asymmetry": 0.0, "isotope": "87Rb", "quadrupole_coupling_size_MHz": 0.019, "highest_NQR_line_MHz": 0.009}, "Cu": {"Vzz_1e21_V_per_m2": -0.62, "asymmetry": 0.0, "Vzz_axis": "along c", "isotope": "63Cu", "quadrupole_coupling_size_MHz": 3.27, "highest_NQR_line_MHz": 1.64}, "Ga": {"Vzz_1e21_V_per_m2": -0.38, "asymmetry": 0.0, "isotope": "69Ga", "quadrupole_coupling_size_MHz": 1.58, "highest_NQR_line_MHz": 0.792}, "Br1": {"Vzz_1e21_V_per_m2": 37.3, "asymmetry": 0.0, "isotope": "79Br", "quadrupole_coupling_size_MHz": 278, "highest_NQR_line_MHz": 139}, "Br2": {"Vzz_1e21_V_per_m2": 37.6, "asymmetry": 0.24, "isotope": "79Br", "quadrupole_coupling_size_MHz": 281, "highest_NQR_line_MHz": 142}}}, "structure": {"cell": {"a": 6.591, "c": 9.33}, "sites": [["Rb", "1a", 0, 0, 0], ["Cu", "1b", 0, 0, 0.5], ["Ga", "2d", "1/3", "2/3", 0.2559], ["Br", "2d", "1/3", "2/3", 0.0053], ["Br", "6g", -0.0024, 0.3223, 0.3318]], "relaxed_in": "r²SCAN+rVV10", "starting_structure": "a calculated one from the Alexandria database"}, "ground_state": {"method": "r²SCAN+rVV10", "program": "dft", "energy_above_hull_meV_per_atom": 23, "magnetic_order": "none"}, "notes_on_the_results": {"notes": ["By Löwdin's projections, Cu's d orbitals hold 9.90 electrons, and dxy + dx²−y² − (dxz + dyz)/2 − dz² is 0.00, with z along the axis of Vzz. These counts move charge from anions to cations, so they compare only between sites with like neighbours, and to about 0.03 electron. A positive imbalance makes Vzz more positive, but uneven p orbitals, which aren't counted, often outweigh it."]}, "run_times": {"this_property": ["r²SCAN+rVV10 single point with electric field gradients (12 atoms, 150 k-points): 16 s on 16 vCPUs (Intel Xeon).", "r²SCAN+rVV10 single point (12 atoms, 150 k-points): 13 s on 16 vCPUs (Intel Xeon).", "Together these used 7.7 vCPU-minutes."]}}